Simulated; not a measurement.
{"formula": "ScCoGa2", "space_group": "Cmcm", "property": "magnetic ground state among collinear orders", "method": {"name": "r²SCAN", "program": "dft", "known_error": "On metals of V to Ni other than oxides and halides in our tests, it told rightly whether a magnet has a net moment or is an antiferromagnet in 82 of 96, made strong magnets' net moments 14% too large on average, and gave moments to 13 of 22 that have no magnetic order. Its competing phases and elements may have used any of our builds. Put on one zero, their energies agreed within 0.13 meV per atom in nine of ten, but about one magnetic run in fifty ended in another state."}, "notes": ["r²SCAN puts the magnetic metals Cr, Fe and Co too low in energy beside many of their compounds, so one that has been made can seem unstable, most of all where that element is among its competing phases."], "values": {"magnetic_order": "none", "kind_of_order_is_decided_in_this_method": true, "net_moment_μB_per_formula_unit": 0.0}, "structure": {"cell": {"a": 3.987, "b": 9.429, "c": 6.491}, "sites": [["Sc", "4c", 0, 0.0714, 0.25], ["Co", "4c", 0, 0.7934, 0.25], ["Ga", "8f", 0, 0.3578, 0.0516]], "relaxed_in": "r²SCAN", "starting_structure": "a guess, made by putting other elements into a known structure and scaling its cell"}, "ground_state": {"method": "r²SCAN", "program": "dft", "energy_above_hull_meV_per_atom": 25}, "notes_on_the_results": {"notes": ["The crystal's relaxation began in space group P2_1/m with 8 atoms in the primitive cell, and ended within 0.03 Å of the higher symmetry of space group Cmcm.", "No lower state came from starting with parallel or opposed spins. The first, coarse run had moments, which died in the relaxation."]}}